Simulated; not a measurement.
{"formula": "RaSe3", "space_group": "P-42_1m", "property": "refractive index and optical absorption", "method": {"name": "r²SCAN+rVV10 by independent particles, moved to HSE06's gap, without excitons, local fields, phonons or spin–orbit coupling", "program": "dft", "known_error": "In our tests on 54 crystals with direct gaps over 1.2 eV, it missed the refractive index measured below the gap by 3% on average, while Abbe numbers were about a quarter too high, and absorption near the edge was often only half the measured."}, "notes": ["Local fields, which are strong in a molecule or a molecular ion, would lower the index most along its bonds, and can halve the birefringence.", "The onsets share the error of HSE06's gap. In our tests on 150 semiconductors to which it gave 1 to 4 eV, HSE06 missed the measured gap by 0.3 eV on average, and was up to about 1 eV too narrow in ionic ones.", "The remaining notes are on the crystal's structure and ground state.", "Nearly all the compounds of Ra from which the hull is built are copies of like elements' compounds, so a missing competing phase is likelier than usual.", "The gap in r²SCAN+rVV10 is typically 20 to 30% too narrow, by our tests."], "caution": "Some of these results are doubtful; see the notes after them.", "values": {"refractive_index_at_long_wavelengths": 2.61, "electronic_permittivity": 6.82, "refractive_index_at_589_nm": 2.92, "refractive_index_at_589_nm_by_polarisation": {"across c": 2.98, "along c": 2.81}, "birefringence_at_long_wavelengths": 0.085, "birefringence_at_589_nm": 0.168, "abbe_number": null, "onset_of_direct_absorption_at_1_per_μm_eV": 2.13, "onset_above_band_gap_eV": 0.2, "onset_of_direct_absorption_at_10_per_μm_eV": 3.0, "direct_absorption_at_589_nm_per_μm": 0.78, "efficiency_of_an_ideal_solar_cell_0.5_μm_thick_by_direct_absorption_percent": 17.3}, "structure": {"cell": {"a": 7.417, "c": 4.347}, "sites": [["Ra", "2a", 0, 0, 0], ["Se", "2c", 0, 0.5, 0.1805], ["Se", "4e", 0.1885, 0.6885, 0.4856]], "relaxed_in": "r²SCAN+rVV10", "starting_structure": "a guess, made by putting other elements into another crystal's structure, with its cell estimated from like compounds, by learned potentials and a fit to DFT's volumes"}, "ground_state": {"method": "r²SCAN+rVV10", "program": "dft", "energy_above_hull_meV_per_atom": 0, "magnetic_order": "none"}, "notes_on_the_results": {"notes": ["Every transition is moved up by 0.61 eV, which makes the least direct gap 2.04 eV, as in HSE06. The band gap in HSE06 is 1.93 eV, and without phonons nothing is absorbed between the two.", "The transition across r²SCAN+rVV10's least direct gap, at Γ, is weak: its Kane energy 2|p|²/m is 0.34 eV, as a mean over polarisations (0.51 across c and 0.00 along c). That is summed over the 2 transitions within about 0.03 eV of the lowest. The first transition at that point whose mean Kane energy is 1 eV or more lies 1.08 eV higher.", "Some polarisation reaches 1 per μm at 2.10 eV, and at 2.48 eV all of them do, a spread of 0.39 eV. By axis, it is first reached at 2.10 eV across c and 2.48 eV along c.", "Up to 9 eV, the mean ε₂, smoothed by 0.1 eV, has peaks of 9.2 at 3.9 eV and 8.3 at 7.3 eV.", "Light of 589 nm lies above the direct gap, so the index there is the real part of a complex one, which we haven't tested and which can change fast with the wavelength. The mean index rises by 0.2535 from 656 to 486 nm, for an Abbe number of 7.6, which doesn't count, since the crystal absorbs at or near those wavelengths.", "Sunlight (AM1.5G) offers 16.1 mA/cm² above the band gap of 1.93 eV, of which a film 500 nm thick on a mirror, with no reflection at its front, absorbs 11.6 by direct transitions. With only the radiative loss of a perfect absorber with that gap, a film's efficiency would be 17.3%.", "Spin–orbit coupling, which is left out, narrows the least direct gap by 0.10 eV, and may move the onsets by as much."]}, "run_times": {"this_property": ["HSE06 single point with band energies (8 atoms, 64 k-points, bands at 1 k-point): 22 s on 32 vCPUs (Intel Xeon).", "r²SCAN+rVV10 single point with independent-particle optics, 2 runs (8 atoms, 72 k-points): 28 s (1 k-point for the optics, 24 empty bands) and 3.6 min (53 empty bands, k·p interpolation between the k-points) on 4 vCPUs (AMD EPYC).", "Together these used 28 vCPU-minutes."]}}